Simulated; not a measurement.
{"formula": "CaZrO3", "space_group": "Pnma", "property": "core-level binding energy in X-ray photoemission", "of": {"line": "Ca 2p3/2"}, "method": {"name": "HSE06 without the valence electrons' spin–orbit coupling, with a core electron taken out of one atom in a supercell of 80 atoms, and the valence electrons relaxed (ΔSCF)", "program": "dft", "known_error": "In our tests without moments, this calculation in HSE06 missed 25 measured lines of B to Ti by 0.45 eV on average, mostly on the low side."}, "notes": ["The hole leaves the supercell charged. The DFT code adds 0.48 eV for its periodic images, with the electrons' permittivity of 4.2 to 4.3 that it gives in r²SCAN.", "Counted from the valence band's top, an energy tells as much of that top as of the atom's charge, and a spectrum that is counted from the Fermi level would lie higher.", "The energies are the calculation's own, with no measured line to set their scale. In the supercell, the DFT code's search for a lower state of the electrons was off. Satellites, vibrations and surfaces are left out.", "The remaining notes are on the crystal's structure and ground state.", "The gap in r²SCAN is typically 20 to 30% too narrow, by our tests."], "caution": "The crystal's structure or ground state is in some doubt; see the notes after the results.", "structure": {"cell": {"a": 5.771, "b": 8.013, "c": 5.579}, "sites": [["Ca", "4c", 0.0516, 0.25, 0.4862], ["Zr", "4a", 0, 0, 0], ["O", "4c", 0.4583, 0.25, 0.6078], ["O", "8d", 0.2002, 0.5573, 0.6975]], "relaxed_in": "r²SCAN", "starting_structure": "a measured one from the Crystallography Open Database"}, "values": {"binding_energy_from_the_valence_band_top_eV": 342.56, "counted_from": "the valence band's top"}, "ground_state": {"method": "r²SCAN", "program": "dft", "energy_above_hull_meV_per_atom": 0, "magnetic_order": "none"}, "notes_on_the_results": {"notes": ["The same calculation in plain r²SCAN gives 345.78 eV. Part of that difference is the core's own, and alike in all of the element's crystals.", "The remaining notes are on the crystal's structure and ground state.", "Learned potentials relaxed some other structures of this formula and put them higher, and DFT didn't calculate them, so one may still be lower."]}, "run_times": {"this_property": ["HSE06 single point (20 atoms, 16 k-points): 12 s on 16 vCPUs (AMD EPYC).", "r²SCAN DFPT permittivity and Born charges with their ground state (20 atoms, 36 k-points, further k-points of its own for the field's response): 13 s on 16 vCPUs (AMD EPYC).", "pydefect, image-charge correction: 2 s on 4 vCPUs (AMD EPYC).", "HSE06 ΔSCF core-level binding energy from a ground state and a spin-polarised core-hole run (80 atoms, 4 k-points): 21 min on 32 vCPUs (AMD EPYC).", "r²SCAN single point (20 atoms, 16 k-points): 9 s on 4 vCPUs (AMD EPYC).", "r²SCAN ΔSCF core-level binding energy from a ground state and a spin-polarised core-hole run (80 atoms, 4 k-points): 1.8 min on 16 vCPUs (AMD EPYC).", "Together these used 12 vCPU-hours."]}}